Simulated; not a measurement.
{"series": "Responses to fields and strains: Hf0.5Zr0.5O2 with 2 Ti on cation sites, in a cell of 32 formula units, as a (111) film", "what_changes": "the strain", "about": "These values are gathered from the members' own records, and the series may have further members that aren't given here. A pair of members is compared in the methods that have both. The methods disagree on it if two put it in opposite orders, each by more than any stated margin, and it's otherwise too close to tell if one is within that margin. Signs are counted likewise. A percentage is null where the mean size is within the margin. Agreement between methods doesn't show that they're right.", "quantities": [{"quantity": "the polar phase's static permittivity normal to the film", "methods_and_checks": ["DFT, for one domain at 0 K, from structures that the learned potential PET-MAD proposed. Each functional has its own relaxations. Against measurements, the static permittivity of stress-free cells in r²SCAN+rVV10 had errors of −31 to +145% (8 values) in HfO2 and its alloys and −11 to +27% (6 values) in ZrO2 and its alloys."], "members": [{"member": "-3%", "r²SCAN+rVV10": 25.2, "r²SCAN": 26.1, "PBEsol": 26.6, "LDA": 24.8}, {"member": "-2%", "r²SCAN+rVV10": 24.8, "r²SCAN": 25.7, "PBEsol": 26.3, "LDA": 24.5}, {"member": "-1%", "r²SCAN+rVV10": 24.7, "r²SCAN": 25.7, "PBEsol": 26.2, "LDA": 24.4}, {"member": "0%", "r²SCAN+rVV10": 24.9, "r²SCAN": 25.9, "PBEsol": 26.3, "LDA": 24.5}, {"member": "1%", "r²SCAN+rVV10": 25.3, "r²SCAN": 26.4, "PBEsol": 26.7, "LDA": 24.8}, {"member": "2%", "r²SCAN+rVV10": 26.4, "r²SCAN": 28.0, "PBEsol": 27.8, "LDA": 25.8}, {"member": "3%", "note": "Its own record lists a doubt. The polar phase's ions don't respond linearly to fields of ±1 MV/cm in r²SCAN+rVV10, so its linear values may hold only for much smaller ones. The polar phase's ions don't respond linearly to strains of ±0.5% in r²SCAN+rVV10, so its linear values may hold only for much smaller ones.", "r²SCAN+rVV10": 35.9, "LDA": 30.8}], "agreement": {"margin": 0.3, "all methods": {"on_each_member's_sign": {"agree": 7, "disagree": 0}, "on_each_pair's_order": {"agree": 13, "disagree": 0, "too_close_to_tell": 8}}, "LDA against r²SCAN+rVV10": {"on_each_member's_sign": {"agree": 7, "disagree": 0}, "on_each_pair's_order": {"agree": 13, "disagree": 0, "too_close_to_tell": 8}, "mean_difference": -1.09, "mean_absolute_difference_as_percent_of_the_mean_size": 4.1, "mean_absolute_difference_in_changes_between_members_as_percent_of_their_mean_size": 40.6}, "r²SCAN against r²SCAN+rVV10": {"on_each_member's_sign": {"agree": 6, "disagree": 0}, "on_each_pair's_order": {"agree": 10, "disagree": 0, "too_close_to_tell": 5}, "mean_difference": 1.08, "mean_absolute_difference_as_percent_of_the_mean_size": 4.3, "mean_absolute_difference_in_changes_between_members_as_percent_of_their_mean_size": 39.8}, "PBEsol against r²SCAN+rVV10": {"on_each_member's_sign": {"agree": 6, "disagree": 0}, "on_each_pair's_order": {"agree": 9, "disagree": 0, "too_close_to_tell": 6}, "mean_difference": 1.43, "mean_absolute_difference_as_percent_of_the_mean_size": 5.7, "mean_absolute_difference_in_changes_between_members_as_percent_of_their_mean_size": 7.8}}}, {"quantity": "the polar phase's e33, in C/m²", "methods_and_checks": ["DFT, for one domain at 0 K, from structures that the learned potential PET-MAD proposed. Each functional has its own relaxations. Signs are for an axis along the polarisation, as counted from the fluorite structure. This quantity wasn't checked against measurements in HfO2 or ZrO2."], "members": [{"member": "-3%", "r²SCAN+rVV10": -2.36, "r²SCAN": -2.09, "PBEsol": -2.23, "LDA": -2.56}, {"member": "-2%", "r²SCAN+rVV10": -1.98, "r²SCAN": -1.79, "PBEsol": -1.86, "LDA": -2.11}, {"member": "-1%", "r²SCAN+rVV10": -1.79, "r²SCAN": -1.71, "PBEsol": -1.68, "LDA": -1.85}, {"member": "0%", "r²SCAN+rVV10": -1.82, "r²SCAN": -1.87, "PBEsol": -1.7, "LDA": -1.72}, {"member": "1%", "r²SCAN+rVV10": -1.98, "r²SCAN": -1.77, "PBEsol": -1.89, "LDA": -1.83}, {"member": "2%", "r²SCAN+rVV10": -1.91, "r²SCAN": -2.07, "PBEsol": -1.78, "LDA": -1.96}, {"member": "3%", "note": "Its own record lists a doubt. The polar phase's ions don't respond linearly to fields of ±1 MV/cm in r²SCAN+rVV10, so its linear values may hold only for much smaller ones. The polar phase's ions don't respond linearly to strains of ±0.5% in r²SCAN+rVV10, so its linear values may hold only for much smaller ones.", "r²SCAN+rVV10": -4.78, "LDA": -2.36}], "agreement": {"margin": 0.015, "all methods": {"on_each_member's_sign": {"agree": 7, "disagree": 0}, "on_each_pair's_order": {"agree": 13, "disagree": 8}}, "LDA against r²SCAN+rVV10": {"on_each_member's_sign": {"agree": 7, "disagree": 0}, "on_each_pair's_order": {"agree": 16, "disagree": 4, "too_close_to_tell": 1}, "mean_difference": 0.319, "mean_absolute_difference_as_percent_of_the_mean_size": 18.7, "mean_absolute_difference_in_changes_between_members_as_percent_of_their_mean_size": 84.8}, "r²SCAN against r²SCAN+rVV10": {"on_each_member's_sign": {"agree": 6, "disagree": 0}, "on_each_pair's_order": {"agree": 10, "disagree": 4, "too_close_to_tell": 1}, "mean_difference": 0.09, "mean_absolute_difference_as_percent_of_the_mean_size": 8.1, "mean_absolute_difference_in_changes_between_members_as_percent_of_their_mean_size": 89.4}, "PBEsol against r²SCAN+rVV10": {"on_each_member's_sign": {"agree": 6, "disagree": 0}, "on_each_pair's_order": {"agree": 14, "disagree": 0, "too_close_to_tell": 1}, "mean_difference": 0.117, "mean_absolute_difference_as_percent_of_the_mean_size": 5.9, "mean_absolute_difference_in_changes_between_members_as_percent_of_their_mean_size": 7.6}}}, {"quantity": "the polar phase's d33 with its plane clamped, in pm/V", "methods_and_checks": ["DFT, for one domain at 0 K, from structures that the learned potential PET-MAD proposed. Each functional has its own relaxations. Signs are for an axis along the polarisation, as counted from the fluorite structure. This quantity wasn't checked against measurements in HfO2 or ZrO2."], "members": [{"member": "-3%", "r²SCAN+rVV10": -3.45, "r²SCAN": -3.9, "PBEsol": -3.36, "LDA": -2.98}, {"member": "-2%", "r²SCAN+rVV10": -2.69, "r²SCAN": -3.05, "PBEsol": -2.54, "LDA": -2.23}, {"member": "-1%", "r²SCAN+rVV10": -2.24, "r²SCAN": -2.66, "PBEsol": -2.02, "LDA": -1.71}, {"member": "0%", "r²SCAN+rVV10": -2.01, "r²SCAN": -2.71, "PBEsol": -1.7, "LDA": -1.27}, {"member": "1%", "r²SCAN+rVV10": -2.04, "r²SCAN": -2.53, "PBEsol": -1.66, "LDA": -0.87}, {"member": "2%", "r²SCAN+rVV10": -1.45, "r²SCAN": -2.0, "PBEsol": -1.01, "LDA": -0.43}, {"member": "3%", "note": "Its own record lists a doubt. The polar phase's softest strain has a modulus of 33 GPa in r²SCAN+rVV10 and 81 GPa in LDA, so the constants d that involve it are uncertain. The polar phase's ions don't respond linearly to fields of ±1 MV/cm in r²SCAN+rVV10, so its linear values may hold only for much smaller ones. The polar phase's ions don't respond linearly to strains of ±0.5% in r²SCAN+rVV10, so its linear values may hold only for much smaller ones.", "r²SCAN+rVV10": 8.25, "LDA": 2.67}], "agreement": {"margin": 0.05, "all methods": {"on_each_member's_sign": {"agree": 7, "disagree": 0}, "on_each_pair's_order": {"agree": 19, "disagree": 0, "too_close_to_tell": 2}}, "LDA against r²SCAN+rVV10": {"on_each_member's_sign": {"agree": 7, "disagree": 0}, "on_each_pair's_order": {"agree": 20, "disagree": 0, "too_close_to_tell": 1}, "mean_difference": -0.17, "mean_absolute_difference_as_percent_of_the_mean_size": 45.1, "mean_absolute_difference_in_changes_between_members_as_percent_of_their_mean_size": 57.2}, "r²SCAN against r²SCAN+rVV10": {"on_each_member's_sign": {"agree": 6, "disagree": 0}, "on_each_pair's_order": {"agree": 13, "disagree": 0, "too_close_to_tell": 2}, "mean_difference": -0.495, "mean_absolute_difference_as_percent_of_the_mean_size": 21.4, "mean_absolute_difference_in_changes_between_members_as_percent_of_their_mean_size": 17.4}, "PBEsol against r²SCAN+rVV10": {"on_each_member's_sign": {"agree": 6, "disagree": 0}, "on_each_pair's_order": {"agree": 14, "disagree": 0, "too_close_to_tell": 1}, "mean_difference": 0.265, "mean_absolute_difference_as_percent_of_the_mean_size": 11.5, "mean_absolute_difference_in_changes_between_members_as_percent_of_their_mean_size": 20.7}}}, {"quantity": "the tetragonal phase's static permittivity normal to the film, with its fourfold axis at about 55° to the film's normal", "methods_and_checks": ["DFT, for one domain at 0 K, from structures that the learned potential PET-MAD proposed. Each functional has its own relaxations. Against measurements, the static permittivity of stress-free cells in r²SCAN+rVV10 had errors of −31 to +145% (8 values) in HfO2 and its alloys and −11 to +27% (6 values) in ZrO2 and its alloys."], "members": [{"member": "-3%", "note": "In every method the tetragonal cell has distorted with the cell's own period, and only 7 to 10% of the Hf and Zr that could have eight bonds keep them. That can halve its permittivity. The tetragonal phase's ions don't respond linearly to fields of ±1 MV/cm in r²SCAN+rVV10, so its linear values may hold only for much smaller ones.", "r²SCAN+rVV10": 26.7, "r²SCAN": 30.2, "PBEsol": 23.8, "LDA": 21.5}, {"member": "-2%", "note": "In every method the tetragonal cell has distorted with the cell's own period, and only 3 to 33% of the Hf and Zr that could have eight bonds keep them. That can halve its permittivity.", "r²SCAN+rVV10": 23.3, "r²SCAN": 22.4, "PBEsol": 24.3, "LDA": 26.4}, {"member": "-1%", "note": "In every method the tetragonal cell has distorted with the cell's own period, and only 30 to 67% of the Hf and Zr that could have eight bonds keep them. That can halve its permittivity.", "r²SCAN+rVV10": 29.8, "r²SCAN": 25.7, "PBEsol": 30.5, "LDA": 35.3}, {"member": "0%", "note": "In r²SCAN+rVV10, r²SCAN and PBEsol the tetragonal cell has distorted with the cell's own period, and only 53 to 70% of the Hf and Zr that could have eight bonds keep them. That can halve its permittivity.", "r²SCAN+rVV10": 39.1, "r²SCAN": 35.4, "PBEsol": 41.2, "LDA": 37.3}, {"member": "1%", "note": "In r²SCAN+rVV10, r²SCAN and PBEsol the tetragonal cell has distorted with the cell's own period, and only 43 to 73% of the Hf and Zr that could have eight bonds keep them. That can halve its permittivity.", "r²SCAN+rVV10": 54.0, "r²SCAN": 62.2, "PBEsol": 57.0, "LDA": 39.1}, {"member": "2%", "note": "In every method the tetragonal cell has distorted with the cell's own period, and only 47% of the Hf and Zr that could have eight bonds keep them. That can halve its permittivity.", "r²SCAN+rVV10": 31.9, "r²SCAN": 35.0, "PBEsol": 32.7, "LDA": 28.5}, {"member": "3%", "note": "In every method the tetragonal cell has distorted with the cell's own period, and only 23 to 50% of the Hf and Zr that could have eight bonds keep them. That can halve its permittivity.", "r²SCAN+rVV10": 27.9, "r²SCAN": 29.2, "PBEsol": 28.6, "LDA": 26.2}], "agreement": {"margin": 0.4, "all methods": {"on_each_member's_sign": {"agree": 7, "disagree": 0}, "on_each_pair's_order": {"agree": 14, "disagree": 5, "too_close_to_tell": 2}}, "r²SCAN against r²SCAN+rVV10": {"on_each_member's_sign": {"agree": 7, "disagree": 0}, "on_each_pair's_order": {"agree": 17, "disagree": 3, "too_close_to_tell": 1}, "mean_difference": 1.06, "mean_absolute_difference_as_percent_of_the_mean_size": 10.7, "mean_absolute_difference_in_changes_between_members_as_percent_of_their_mean_size": 45.7}, "PBEsol against r²SCAN+rVV10": {"on_each_member's_sign": {"agree": 7, "disagree": 0}, "on_each_pair's_order": {"agree": 20, "disagree": 1}, "mean_difference": 0.771, "mean_absolute_difference_as_percent_of_the_mean_size": 4.8, "mean_absolute_difference_in_changes_between_members_as_percent_of_their_mean_size": 17.2}, "LDA against r²SCAN+rVV10": {"on_each_member's_sign": {"agree": 7, "disagree": 0}, "on_each_pair's_order": {"agree": 18, "disagree": 2, "too_close_to_tell": 1}, "mean_difference": -2.63, "mean_absolute_difference_as_percent_of_the_mean_size": 15.3, "mean_absolute_difference_in_changes_between_members_as_percent_of_their_mean_size": 65.8}}}, {"quantity": "the monoclinic phase's static permittivity normal to the film, with its long axis (when stress-free) at about 55° to the film's normal, its twofold axis at about 55° to the film's normal and the normal within its acute angle", "methods_and_checks": ["DFT, for one domain at 0 K, from structures that the learned potential PET-MAD proposed. Each functional has its own relaxations. Against measurements, the static permittivity of stress-free cells in r²SCAN+rVV10 had errors of −31 to +145% (8 values) in HfO2 and its alloys and −11 to +27% (6 values) in ZrO2 and its alloys."], "members": [{"member": "-2%", "note": "In every method the monoclinic cell lies 33 to 38% of the way from the pure phase to the tetragonal phase, so its permittivity can be far from an undistorted one's.", "r²SCAN+rVV10": 20.7, "r²SCAN": 20.9, "PBEsol": 21.7, "LDA": 22.1}, {"member": "-1%", "note": "In every method the monoclinic cell lies 29 to 33% of the way from the pure phase to the tetragonal phase, so its permittivity can be far from an undistorted one's.", "r²SCAN+rVV10": 21.3, "r²SCAN": 21.6, "PBEsol": 22.2, "LDA": 21.6}, {"member": "0%", "note": "In r²SCAN+rVV10, r²SCAN and LDA the monoclinic cell lies 26 to 30% of the way from the pure phase to the polar phase or the tetragonal phase, so its permittivity can be far from an undistorted one's.", "r²SCAN+rVV10": 22.1, "r²SCAN": 22.4, "PBEsol": 22.8, "LDA": 21.9}], "agreement": {"margin": 0.2, "all methods": {"on_each_member's_sign": {"agree": 3, "disagree": 0}, "on_each_pair's_order": {"agree": 1, "disagree": 1, "too_close_to_tell": 1}}, "r²SCAN against r²SCAN+rVV10": {"on_each_member's_sign": {"agree": 3, "disagree": 0}, "on_each_pair's_order": {"agree": 3, "disagree": 0}, "mean_difference": 0.267, "mean_absolute_difference_as_percent_of_the_mean_size": 1.2, "mean_absolute_difference_in_changes_between_members_as_percent_of_their_mean_size": 7.1}, "PBEsol against r²SCAN+rVV10": {"on_each_member's_sign": {"agree": 3, "disagree": 0}, "on_each_pair's_order": {"agree": 3, "disagree": 0}, "mean_difference": 0.867, "mean_absolute_difference_as_percent_of_the_mean_size": 4.1, "mean_absolute_difference_in_changes_between_members_as_percent_of_their_mean_size": 21.4}, "LDA against r²SCAN+rVV10": {"on_each_member's_sign": {"agree": 3, "disagree": 0}, "on_each_pair's_order": {"agree": 1, "disagree": 1, "too_close_to_tell": 1}, "mean_difference": 0.5, "mean_absolute_difference_as_percent_of_the_mean_size": 3.0, "mean_absolute_difference_in_changes_between_members_as_percent_of_their_mean_size": 114.3}}}, {"quantity": "the monoclinic phase's static permittivity normal to the film, with its long axis (when stress-free) at about 55° to the film's normal, its twofold axis at about 55° to the film's normal and the normal within its obtuse angle", "methods_and_checks": ["DFT, for one domain at 0 K, from structures that the learned potential PET-MAD proposed. Each functional has its own relaxations. Against measurements, the static permittivity of stress-free cells in r²SCAN+rVV10 had errors of −31 to +145% (8 values) in HfO2 and its alloys and −11 to +27% (6 values) in ZrO2 and its alloys."], "members": [{"member": "1%", "r²SCAN+rVV10": 22.8, "r²SCAN": 23.2, "PBEsol": 23.5, "LDA": 22.1}, {"member": "2%", "r²SCAN+rVV10": 22.2, "r²SCAN": 22.6, "PBEsol": 23.0, "LDA": 21.6}, {"member": "3%", "r²SCAN+rVV10": 21.8, "r²SCAN": 22.2, "PBEsol": 22.7, "LDA": 21.4}], "agreement": {"margin": 0.2, "all methods": {"on_each_member's_sign": {"agree": 3, "disagree": 0}, "on_each_pair's_order": {"agree": 2, "disagree": 0, "too_close_to_tell": 1}}, "r²SCAN against r²SCAN+rVV10": {"on_each_member's_sign": {"agree": 3, "disagree": 0}, "on_each_pair's_order": {"agree": 3, "disagree": 0}, "mean_difference": 0.4, "mean_absolute_difference_as_percent_of_the_mean_size": 1.8, "mean_absolute_difference_in_changes_between_members_as_percent_of_their_mean_size": 0.0}, "PBEsol against r²SCAN+rVV10": {"on_each_member's_sign": {"agree": 3, "disagree": 0}, "on_each_pair's_order": {"agree": 3, "disagree": 0}, "mean_difference": 0.8, "mean_absolute_difference_as_percent_of_the_mean_size": 3.6, "mean_absolute_difference_in_changes_between_members_as_percent_of_their_mean_size": 20.0}, "LDA against r²SCAN+rVV10": {"on_each_member's_sign": {"agree": 3, "disagree": 0}, "on_each_pair's_order": {"agree": 2, "disagree": 0, "too_close_to_tell": 1}, "mean_difference": -0.567, "mean_absolute_difference_as_percent_of_the_mean_size": 2.5, "mean_absolute_difference_in_changes_between_members_as_percent_of_their_mean_size": 30.0}}}]}